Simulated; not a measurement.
{"formula": "Na3Pd3In2", "space_group": "P-62m", "property": "optical response and colour of a metal", "method": {"name": "r²SCAN", "program": "dft", "known_error": "In our tests on 21 metals, its reflectance near 633 nm missed the measured one by 4 percentage points in the median, but by 19 to 28 in copper, TiN and AuAl₂, and in an earlier test by 38 in VN."}, "notes": ["The spectrum is that of independent particles, without local fields or spin–orbit coupling. The free electrons' damping isn't calculated, but taken as 0.1 eV. The transitions between bands are smeared by 0.1 eV, and their lifetimes, which would smooth peaks and dips, are left out.", "A reflectance is a flat surface's at normal incidence, and the colour is that of its mirror reflection in daylight. They and ε are means over polarisations. The film is free-standing and has that mean ε, and the sunlight is AM1.5G. The sphere is far smaller than the wavelength, and a value for a range is a mean over photon energy. The dip is the lowest clear local minimum from 390 to 750 nm, and its place is only rough.", "The lowest plasmon is taken as the first energy at which ε₁ rises through zero with an ε₂ under 2, or under 5 if that zero is sharp. The strongest peak of energy loss can lie far higher. Over 8 eV ε₁ often grazes zero, so the plasmon can be many eV wide, and another zero could have counted. Its energy hasn't been tested against measurement."], "structure": {"cell": {"a": 7.846, "c": 2.964}, "sites": [["Na", "3f", 0.2397, 0, 0], ["Pd", "3g", 0.5909, 0, 0.5], ["In", "2c", "1/3", "2/3", 0]], "relaxed_in": "r²SCAN", "starting_structure": "a calculated one from the Alexandria database"}, "values": {"unscreened_plasma_energy_of_free_electrons_eV": 4.61, "least_unscreened_plasma_energy_over_polarisations_eV": 4.17, "polarisation_of_plasmon_and_onset": "along c", "lowest_plasmon_eV": 9.06, "interband_onset_eV": null, "reflectance_percent": {"450 nm": 53, "550 nm": 50, "633 nm": 48, "650 nm": 47}, "permittivity_at_633_nm": {"ε1": -2.0, "ε2": 11}, "dip_in_reflectance": {"wavelength_nm": 660, "reflectance_percent": 47}, "interband_ε2": {"0.5 eV": 46, "0.75 eV": 33, "1 eV": 28, "1.25 eV": 16, "1.5 eV": 10, "2 eV": 11, "3 eV": 8.2, "5 eV": 3.7}, "plasmonic_quality_−ε1/ε2_at_633_nm": 0.18, "colour_CIELAB": {"L*": 76, "a*": 0, "b*": -2, "C*": 2}, "sunlight_absorbed_by_an_opaque_piece_percent": 38, "daylight_through_a_10_nm_film_percent": 35, "width_of_hyperbolic_range_eV": 0.0, "absorption_of_a_small_sphere_in_water_um2_per_um3": {"400 to 700 nm": 24, "700 to 1350 nm": 8.9}, "mean_interband_ε2_from_800_to_2500_nm": 25}, "ground_state": {"method": "r²SCAN", "program": "dft", "energy_above_hull_meV_per_atom": 28, "magnetic_order": "none"}, "notes_on_the_results": {"notes": ["The free electrons' plasma energy is 4.61 eV (4.2 across c and 5.4 along c). The plasmon is given for light polarised along c, where the crystal conducts best. That polarisation's ε₁ first rises through zero at 1.76 eV, but with an ε₂ of 7.1 that is too damped to count as a plasmon. The lowest zero that is sharp, or has little loss, is the plasmon at 9.06 eV. By axis, the lowest plasmons are: 7.14 eV across c and none under 8 eV (a zero at 1.76 eV is too damped) along c.", "Up to 8 eV, the mean ε₂ of the transitions between bands has a local peak of 12 at 2.4 eV. For light polarised along c, the ε₂ of the transitions between bands is already over 1 at 0.3 eV, the lowest energy that is looked at, so no onset is given. A clear window, in which it stays under 1 just above the plasmon, is looked for only where the plasmon lies under 5 eV.", "At 633 nm, by axis, ε is −5.3 + 13i across c and 4.5 + 7.8i along c. Depending on the polarisation, it reflects 56% across c and 32% along c, a contrast of 25 points by the unrounded values.", "Between 0.5 and 5 eV, a small sphere of it in water absorbs with its most prominent peak at 1.76 eV, where its cross-section for each volume is 18 μm² per μm³ and ε is 0.08 + 7.1i for the polarisation that absorbs most. By 5 eV that cross-section has risen further, to 117. The sphere's plasmon needs ε₁ near −3.5 and a small ε₂.", "From 7.15 eV to 8 eV, the highest that is looked at, ε₁ is negative for one polarisation and positive for another, and that is the widest of several such stretches. But to count as hyperbolic it has to be larger in size than ε₂ in both, and no such range is 0.05 eV wide. Within that stretch it comes nearest at 7.80 eV, where ε is 0.74 + 1.8i across c and −0.87 + 1.7i along c."]}, "run_times": {"this_property": ["r²SCAN single point with independent-particle optics (8 atoms, 540 k-points, 117 bands, k·p interpolation between the k-points): 74 s on 4 vCPUs (Intel Xeon)."]}}